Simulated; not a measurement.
{"film": "amorphous In–Ga–Zn oxide (In:Ga:Zn = 4:2:3)", "defect": "one H in an oxygen vacancy", "method": "Plane-wave PAW DFT in VASP 6.6.1, with the potentials In_d, Ga_d_GW, Zn, O and H, at 450 eV, in a periodic amorphous cell of about 72 metal atoms, made self-consistent at the one k-point (¼, ¼, ¼). Each run begins with a rough one in PBEsol, which in a charged cell gives a BRMIX warning, as it starts from neutral atoms. Every run is a single point at a structure that r²SCAN relaxed in our DFT code, in a cell that a learned potential had quenched. A defect's structure is a minimum from a search about one site. It needn't be the lowest there, nor its charge the stable one. The cell has one defect for about 100 O, and a uniform background cancels any charge. Its O are matched to the perfect film's by the least movement, which also names any vacant site, and a distance from the defect is from the nearest of that site and its H. r²SCAN and LAK are meta-GGAs, and HSE06 is a screened hybrid. A shift is a core electron's binding energy, as XPS sees it, less its element's mean in the perfect cell. An initial-state shift has no hole, and is that of the depth of r²SCAN's 1s level, for the metals too. A shift with the hole comes from the cost in total energy of taking an electron from one atom's O 1s, In 3d, Ga 2p or Zn 2p shell and out of the cell, while the valence electrons relax, without spin, and the atoms and the other core electrons are held. That cost less the 1s level's depth is set against its mean over eight O, or two atoms of that metal, drawn at random from the perfect cell, and the difference is added to the initial-state shift. A defect's cell is aligned with the perfect one on the levels of the half of the atoms that lie furthest from the defect. The atoms described are any hydroxyl's O, the nearest metal to any H on metal and, where electrons are trapped, the nearby metal or pair of metals whose spheres gain most s electrons in r²SCAN. Beside an H, those must also match the metals that hold the electrons in our DFT code. If that leaves no O or no metal, the most changed one is added, which is that within 4 Å whose 1s level the defect moves most, up or down. In, Ga and Zn count as bonded to O within 2.65, 2.35 and 2.5 Å, and to H within 2.45, 2.2 and 2.25, and H to O within 1.3.", "film's_making": "The film is modelled by 6 cubic, periodic and stoichiometric cells of 168 atoms, with no surface and no hydrogen of their own. A learned potential cooled each from a melt, at 10 K/ps from 1,900 to 700 K, at no pressure. 2 more of this film's cells were dropped for beginning to crystallise. r²SCAN relaxed the cells to zero pressure, though a cube keeps a shear stress of about 1 GPa, and aged them: it put a vacancy (neutral, and +2) or a proton at each O, or a hydride beside each metal atom, relaxed, undid that and relaxed again, and kept any form that was over 0.04 eV lower with no O–O or metal–metal bond. A wider search can still find lower ones. A sputtered or ALD film isn't made so, and its structure may differ.", "known_errors": "An initial-state shift can have the wrong sign beside a defect: in our first 450 or so defects, r²SCAN's hole added 0.4 to 1.0 eV at a hydroxyl, and took 0.3 to 1.0 eV from a metal with trapped electrons, 0.2 ± 0.1 from a hydride's metal and 0.1 ± 0.2 from an O beside a vacancy. Beside a charged defect that was alone, with no free carriers, the shifts would be roughly 0.2 eV higher for each positive charge and lower for each negative one, which can be 100% of them, and that isn't added. The few drawn atoms leave the zero of the shifts with a hole unsure by about 0.04 eV, or 8% of a shift of 0.5 eV. In five defects' cells, a cutoff of 600 eV or four k-points moved r²SCAN's shifts by at most 0.01 eV, or 2% of their mean size. Between gases, such shifts were within about 5% of those of PySCF with all electrons, though each metal had only two or three gases. No larger cell was tried, and no second code has repeated a film.", "lab_check": "Against hydroxyls' measured O 1s shifts in eight crystalline hydroxides and oxyhydroxides, r²SCAN's were 14% (0.16 eV) off on average, mostly too small, which passes our bar of 25%. LAK's and HSE06's were 12% off. In amorphous InGaZnO₄, ZnGa₂O₄ and ZnAl₂O₄, seven separations of O 1s from a metal's line, less the same in that metal's own oxide, were 92% (0.23 eV) off in r²SCAN, which misses that bar, though the sources themselves scatter by 0.1 to 0.3 eV. The shifts of metal–metal bonds in GaSe and InSe had the right sign and were 33% too small, but are too few for a test. No shift at a vacancy or a hydride was checked.", "series": "XPS shifts: single H atoms in oxygen vacancies in amorphous In–Ga–Zn oxide (In:Ga:Zn = 4:2:3)", "cell": {"name": "cell 3, site 76", "atoms_with_no_defect": "In32 Ga16 Zn24 O96", "side_Å": 13.0, "film's_density_g/cm³": 6.04}, "charge": "−1", "hydrogen_is": "H on metal", "metals_about_the_vacant_site_in_the_perfect_film": "In3", "atoms_within_4_Å_of_the_defect_or_described_below,_by_their_numbers_in_this_cell,_xyz_in_Å": "the vacant site: 0.31 -2.51 1.13; H 167: 0.00 0.00 0.00; Ga 34: 0.32 1.36 1.03; Zn 51: 0.49 0.37 -1.64; In 16: -1.42 -1.85 1.00; In 27: 0.85 -1.40 2.72; O 140: 1.05 -4.47 -0.10; O 101: 1.56 1.93 -0.33; In 0: 1.74 -2.70 -0.94; O 78: -1.49 0.81 -2.07; O 87: 0.73 -1.46 -2.22; O 119: 1.76 0.45 2.08; O 93: -0.67 0.81 2.58; O 137: -1.30 2.41 0.57; O 156: -1.73 -2.96 -0.75; O 115: -2.80 -0.32 0.69; O 150: 3.15 -1.86 0.39; O 77: 2.51 -2.66 3.21; In 29: -1.05 -4.36 3.17; O 127: -2.39 -2.86 2.64; In 26: -0.90 -4.82 -0.70; Ga 40: -2.00 2.31 -1.15; O 99: 0.80 -5.28 3.02; O 80: -1.52 -5.43 1.27; Zn 50: 3.69 -3.18 1.70; In 30: 3.30 1.01 0.80; O 74: 0.23 -3.24 4.59; O 152: 1.18 1.36 -3.15; In 18: -2.71 1.03 2.28; In 10: 1.48 -6.15 1.23; O 111: 0.79 3.01 2.28; Ga 39: -2.58 -0.35 -2.94; Ga 46: 1.93 -3.96 4.43", "about_this_form": ["A wider search in r²SCAN has since found a lower form at this site and charge.", "The perfect film here is a lower form of the cell, to which the search for this defect led, though the drawn atoms are the first form's.", "Its H is bonded as at charge +1, and metals nearby trap the two further electrons. Except in Ga-rich films with no In, such forms nearly always lie over their site's form at +1 in HSE06, even with the Fermi level at the conduction edge."], "atoms": [{"line": "O 1s of atom 101", "is": "the most changed O within 4 Å", "neighbours_(and_how_many_O_each_metal_has)": "Ga at 1.93 Å (5 O), In at 2.12 Å (6 O), In at 2.27 Å (5 O), Zn at 2.31 Å (4 O)", "from_the_defect_Å": 2.5, "in_the_perfect_film": "Ga at 1.87 Å (5 O), Zn at 2.05 Å (4 O), In at 2.34 Å (6 O), In at 2.41 Å (6 O)", "moved_from_there_Å": 0.44, "initial-state_shift_in_r²SCAN_eV": -0.17, "of_which_the_change_from_the_perfect_film_eV": -0.74, "shift_with_the_hole_eV": {"r²SCAN": -0.5, "LAK": -0.51, "HSE06": -0.52}}, {"line": "Ga 2p of atom 34", "is": "the nearest metal to an H on metal", "neighbours": "O at 1.91, 1.93, 1.98, 2.00 and 2.13 Å; H at 1.73 Å; nearest metal Ga at 2.72 Å", "from_the_defect_Å": 1.73, "in_the_perfect_film": "O at 1.85, 1.87, 1.88, 2.00 and 2.04 Å; nearest metal Ga at 2.80 Å", "moved_from_there_Å": 0.21, "initial-state_shift_in_r²SCAN_eV": -0.3, "of_which_the_change_from_the_perfect_film_eV": -0.25, "shift_with_the_hole_eV": {"r²SCAN": -0.55, "LAK": -0.51, "HSE06": -0.57}}, {"line": "In 3d of atom 27", "is": "a metal with a share of the trapped electrons", "neighbours": "O at 2.15, 2.16 and 2.20 Å; nearest metal In at 2.88 Å", "from_the_defect_Å": 2.01, "in_the_perfect_film": "O at 2.11, 2.16, 2.16, 2.18, 2.34 and 2.36 Å; nearest metal Ga at 3.14 Å", "moved_from_there_Å": 0.12, "s_electrons_gained_in_r²SCAN": 0.14, "initial-state_shift_in_r²SCAN_eV": 0.33, "of_which_the_change_from_the_perfect_film_eV": 0.31, "shift_with_the_hole_eV": {"r²SCAN": -0.28, "LAK": -0.27, "HSE06": -0.28}}, {"line": "In 3d of atom 16", "is": "a metal with a share of the trapped electrons", "neighbours": "O at 2.09, 2.10 and 2.15 Å; nearest metal In at 2.88 Å", "from_the_defect_Å": 1.86, "in_the_perfect_film": "O at 2.05, 2.08, 2.10, 2.12 and 2.25 Å; nearest metal In at 3.28 Å", "moved_from_there_Å": 0.32, "s_electrons_gained_in_r²SCAN": 0.11, "initial-state_shift_in_r²SCAN_eV": 0.2, "of_which_the_change_from_the_perfect_film_eV": 0.7, "shift_with_the_hole_eV": {"r²SCAN": -0.35, "LAK": -0.38, "HSE06": -0.33}}], "other_atoms_within_4_Å": {"columns": "the atom (and its neighbours), its distance from the defect in Å, its initial-state shift in r²SCAN, and the change in that from the perfect film, in eV", "rows": ["Zn 51 (4 O and 1 H, was 4 O) 1.75 -0.08 0.02", "O 140 (In3) 2.43 0.19 0.38", "In 0 (4 O, was 5 O) 2.52 0.27 0.39", "O 78 (Ga2Zn) 2.67 0.24 -0.12", "O 87 (InZn2) 2.76 -0.44 0.09", "O 119 (In2Ga2) 2.76 -0.36 -0.27", "O 93 (InGa2, was In3Ga) 2.78 -0.79 -0.52", "O 137 (InGa3) 2.80 0.44 -0.30", "O 156 (In2Zn) 2.81 -0.21 0.12", "O 115 (In3) 2.90 -0.21 0.18", "O 150 (In2Zn, was In3Zn) 3.00 -0.08 0.13", "O 77 (InGaZn2) 3.04 -0.02 0.13", "In 29 (5 O) 3.07 -0.26 0.07", "O 127 (In3) 3.11 -0.35 -0.02", "In 26 (5 O) 3.19 0.10 0.15", "Ga 40 (4 O) 3.26 0.16 -0.14", "O 99 (In2GaZn) 3.39 -0.17 0.07", "O 80 (In2Ga) 3.45 0.17 0.02", "Zn 50 (4 O, was 5 O) 3.50 -0.20 0.12", "In 30 (5 O, was 6 O) 3.54 -0.11 -0.09", "O 74 (InGaZn, was In2GaZn) 3.54 -0.40 -0.34", "O 152 (GaZn2) 3.63 -0.30 -0.12", "In 18 (6 O) 3.68 -0.04 -0.29", "In 10 (6 O) 3.83 0.04 -0.07", "O 111 (Ga4, was Ga3) 3.86 -0.41 -0.28", "Ga 39 (4 O) 3.92 0.00 -0.02", "Ga 46 (5 O) 3.96 -0.03 -0.11"]}, "initial-state_shifts_in_r²SCAN_of_the_cell's_95_O": {"mean_change_from_the_perfect_film_of_the_17_within_4_Å_eV": -0.09, "greatest_eV": {"here": 0.79, "at_the_same_sites_in_the_perfect_film": 0.9}, "number_over_+0.8_eV": {"here": 0, "at_the_same_sites_in_the_perfect_film": 1}}, "rough_addition_to_the_shifts_beside_the_defect_if_it_were_alone,_with_no_background_or_free_carriers,_as_a_point_charge_in_the_film's_calculated_static_permittivity_eV": -0.2, "mean_seconds_for_one_hole_on_16_vCPUs,_with_the_last_two_starting_from_r²SCAN's_orbitals": {"the start in PBEsol": 263, "r²SCAN": 431, "LAK": 553, "HSE06": 3037}, "run_times": ["r²SCAN ground state, with core levels and field gradients, in VASP, 2 runs (168 atoms): 493 to 910 s each on 16 vCPUs (AMD EPYC, Intel Xeon).", "single points with a core hole in r²SCAN, then LAK, then HSE06, in VASP, 4 runs (168 atoms): 3,201 to 5,262 s each on 16 vCPUs (AMD EPYC).", "LAK ground state, with core levels and field gradients, in VASP (168 atoms): 910 s on 16 vCPUs (AMD EPYC).", "HSE06 ground state, with core levels and field gradients, in VASP (168 atoms): 3,495 s on 16 vCPUs (AMD EPYC)."]}